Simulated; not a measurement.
{"formula": "BaAu2Zn2", "space_group": "I4/mmm", "property": "phonon-limited electrical resistivity", "method": {"name": "An attempt at harmonic phonons and their coupling to the electrons by linear response in r²SCAN, without spin–orbit coupling, and then at the Boltzmann equation, whose result our own script scales to the converged plasma energy", "program": "dft", "known_error": "In our tests, several metals that have been made had an imaginary phonon in PBEsol, and of the 48 that didn't, three had one in r²SCAN."}, "notes": ["Spin–orbit coupling is left out, which may matter with Au."], "caution": "Some of these results are doubtful; see the notes after them.", "structure": {"cell": {"a": 4.463, "c": 11.475}, "sites": [["Ba", "2a", 0, 0, 0], ["Au", "4e", 0, 0, 0.3723], ["Zn", "4d", 0, 0.5, 0.25]], "relaxed_in": "r²SCAN", "starting_structure": "a calculated one from the Open Quantum Materials Database"}, "values": {"resistivity_300K_microohm_cm": null}, "ground_state": {"method": "r²SCAN", "program": "dft", "energy_above_hull_meV_per_atom": 13, "magnetic_order": "none"}, "notes_on_the_results": {"notes": ["No value is given. In r²SCAN it has an imaginary harmonic phonon, of 1.0i meV at q = (0.25, 0.25, 1) in the reciprocal axes of the cell that is given, which is small enough to be an error of the meshes or the functional. In that phonon, Au has 44% of the atoms' mean square displacement, Zn 40% and Ba 15%. That displacement is 57% in the plane of a and b and 43% along c. Of the mean square motion between Au and its nearest neighbours (Zn), nearly all is across the bonds. The interpolated phonons have a larger imaginary one, of 1.4i meV, which may be a real instability or the interpolation's fault. There were 4 runs, in which the phonons' mesh, the k-points and the Fermi surface's mesh stood for supercells of the following widths. At 11, 33 and 89 Å, some phonons came out imaginary between the calculated wavevectors, and λ was 0.52. At 13, 38 and 102 Å, some phonons came out imaginary between the calculated wavevectors, and λ was 0.60. At 17, 34 and 102 Å, a calculated phonon was imaginary, at 0.9i meV. At 17, 51 and 102 Å, a calculated phonon was imaginary, at 1.0i meV. The last run that gave numbers is the one at 13, 38 and 102 Å.", "The run's numbers follow all the same. They may be far off.", "The DFT code relaxed the crystal again in r²SCAN, where its volume is the same and its cell's proportions change by 3%. Linear response gave its harmonic phonons and their coupling to the electrons, on a mesh that stands for a supercell 13 Å wide. The electrons' smearing of 0.4 eV, with which the phonons were calculated, can hide a weak charge-density wave. For the sums over the Fermi surface, the phonons and their coupling were interpolated onto a much denser mesh.", "By the Boltzmann equation, phonons give a perfect crystal 27.3 μΩ cm at 300 K, as the inverse of its mean conductivity. It is 22.5 in the plane of a and b, and 47.4 along c.", "Carriers, in r²SCAN: a plasma energy of 5.26 eV, 0.45 states per eV per atom at the Fermi level, and a root mean square speed of 0.74 × 10⁶ m/s. The plasma energy is a root mean square over directions. It is 5.73 in the plane of a and b, and 4.18 along c.", "Scattering: λ = 0.60, and λ_tr = 0.63 with each collision counted by how much it turns the current. Half of λ_tr comes from phonons under 5.2 meV. The lifetime, by Drude's formula, is 6.48 fs.", "In μΩ cm, the resistivity is 1207 λ_tr over the square of the plasma energy in eV, times 0.99 for how fully 300 K excites the phonons, and times 1.00 for the rest: the current favours the states that scatter least, and the bands change within kT of the Fermi level. With only the temperature and the phonons' excitation changed, as in Ziman's formula, it rises by 0.339% per K at 300 K, and falls to 6.25 μΩ cm at 77 K, where that formula errs high. Half of the resistivity at 77 K comes from phonons under 4.8 meV.", "The mean free path, weighted by the current, is 5.59 nm. A square wire 8 nm wide along a, the best of three directions at right angles, would have 34.0 μΩ cm, if its walls scatter every electron diffusely. Wires in other directions may differ: in our two tests on cubic metals, they gave up to 7% more in NiAl, and about twice as much in ReO₃.", "By Drude's formula, the resistivity is scaled from the plasma energy on the Fermi surface's mesh to the converged one. The mean free path isn't scaled, and its change with the mesh isn't given. With an eighth of the points on the mesh for the Fermi surface, the resistivity comes out within 1%, and the wire's differs by under 1%. The full mesh's density of states is within 3% of the converged one. These numbers are from the run at 13, 38 and 102 Å. At q = (0.5, 0, 0.5) in the reciprocal axes of the cell that is given, where a distortion would double the primitive cell, the phonons are merely interpolated, so an instability there could be missed. The usual correction of the interpolated phonons, from a finer mesh of k-points, couldn't be had, so they are interpolated plainly, which can put λ a fifth or more off."]}, "run_times": {"this_property": ["r²SCAN single point, 2 runs (5 atoms): 5 s (75 k-points) and 13 s (864 k-points) on 4 vCPUs (Intel Xeon).", "r²SCAN relaxation (5 atoms, 400 k-points, 5 steps): 18 s on 4 vCPUs (Intel Xeon).", "r²SCAN DFPT electron–phonon coupling with its ground state, Boltzmann resistivity and Eliashberg equations (5 atoms, 243 k-points, 9-point q-mesh, 4,608-point fine k- and q-mesh): 2.1 h on 16 vCPUs (Intel Xeon).", "r²SCAN DFPT electron–phonon coupling with its ground state, Boltzmann resistivity and Eliashberg equations (5 atoms, 432 k-points, 16-point q-mesh, 8,192-point fine k- and q-mesh): 41 min on 60 vCPUs (Intel Xeon).", "r²SCAN DFPT electron–phonon coupling with its ground state, Boltzmann resistivity and Eliashberg equations, completed despite an imaginary phonon, 2 runs (5 atoms, 32-point q-mesh, 6,912-point fine k- and q-mesh): 17 min (256 k-points) and 20 min (864 k-points) on 60 vCPUs (Intel Xeon).", "Together these used 112 vCPU-hours."]}}